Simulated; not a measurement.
{"formula": "SnGeSb2", "space_group": "R-3m", "property": "relaxed structure and formation energy", "method": {"name": "r²SCAN+rVV10", "program": "dft"}, "notes": ["A learned potential took the relaxation's first steps, and DFT finished it. No distortion of lower symmetry was looked for, except any that an order of spins or orbitals brings, so the crystal may be unstable against one.", "The values with spin–orbit coupling rest on a further run, with no atom moved. All the others leave it out.", "The hull is built from a list of measured and predicted phases of these elements, in the same method. Most of those were relaxed by a learned potential and then loosely by DFT, which in a few left the potential's cell as it was.", "The states at the Fermi level are averaged over about 0.1 eV.", "Our list of phases has no other structure of this formula, so none was compared."], "structure": {"cell": {"a": 4.185, "c": 20.606}, "sites": [["Sn", "3a", 0, 0, 0], ["Ge", "3b", 0, 0, 0.5], ["Sb", "6c", 0, 0, 0.2444]], "relaxed_in": "r²SCAN+rVV10", "before_relaxation": {"source": "a calculated one from the Alexandria database", "space_group": "R-3m", "cell": {"a": 4.258, "c": 20.697}, "sites": [["Sn", "3a", 0, 0, 0], ["Ge", "3b", 0, 0, 0.5], ["Sb", "6c", 0, 0, 0.2439]]}}, "values": {"formation_energy_eV_per_atom": 0.099, "energy_above_hull_meV_per_atom": 107, "cohesive_energy_eV_per_atom": 3.18, "band_gap_eV": 0.0, "states_at_fermi_level_per_eV_per_atom": 0.43, "unenhanced_sommerfeld_coefficient_mJ_per_K2_per_mol_of_atoms": 1.0, "density_g_per_cm3": 6.93, "volume_Å3_per_atom": 26.04, "magnetic_order": "none", "formation_energy_with_spin_orbit_eV_per_atom": 0.1, "band_gap_with_spin_orbit_eV": 0.0, "states_at_fermi_level_with_spin_orbit_per_eV_per_atom": 0.43, "dimensions_of_bonding": 3, "is_polar": false, "nearest_neighbours_Å": {"Ge–Sb": 2.9, "Sn–Sb": 3.03}, "neighbours": {"Sn": "6 Sb at 3.03 Å [octahedron]", "Ge": "6 Sb at 2.90 Å [octahedron]", "Sb": "3 Ge at 2.90 Å and 3 Sn at 3.03 Å"}, "lowest_mixture_of_other_formulas": [{"formula": "SnSb", "space_group": "C2/m", "share_of_atoms": 0.5, "formation_energy_eV_per_atom": -0.014, "structure_is_by_analogy": true}, {"formula": "Ge", "share_of_atoms": 0.25}, {"formula": "Sb", "share_of_atoms": 0.25}], "energy_above_that_mixture_meV_per_atom": 107}, "notes_on_the_results": {"notes": ["The formation energy is relative to grey Sn, diamond Ge and rhombohedral Sb.", "No moments survive from a start with parallel spins."], "on_the_method": {"known_error": "On compounds with a large volume per atom in our tests, it missed measured formation enthalpies by 0.06 eV per atom and volumes by 1.7% on average. Its competing phases and elements may have used any of our builds. Put on one zero, their energies agreed within 0.13 meV per atom in nine of ten, but about one magnetic run in fifty ended in another state."}}, "run_times": {"relaxation_and_ground_state": ["The learned potential PET-MAD, first guess at the structure, which DFT may not use (4 atoms): 12 s on 4 vCPUs (Intel Xeon).", "r²SCAN+rVV10 single point, 3 runs (4 atoms): from 11 s (338 k-points, light settings) to 17 s (338 k-points, spin-polarised, light settings) on 4 vCPUs (Intel Xeon), summing to 43 s.", "r²SCAN+rVV10 relaxation (4 atoms, 392 k-points, 5 steps): 26 s on 4 vCPUs (Intel Xeon).", "r²SCAN+rVV10 relaxation (4 atoms, 2,048 k-points, 4 steps): 15 s on 16 vCPUs (Intel Xeon).", "r²SCAN+rVV10 single point with band energies (4 atoms, 500 k-points, bands at 213 k-points): 12 s on 4 vCPUs (Intel Xeon).", "r²SCAN+rVV10 single point with density of states (4 atoms, 1,372 k-points): 18 s on 4 vCPUs (Intel Xeon).", "r²SCAN+rVV10+SOC single point with density of states (4 atoms, 1,372 k-points): 41 s on 16 vCPUs (Intel Xeon).", "Together these used 22 vCPU-minutes."]}}